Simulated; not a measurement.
{"formula": "Ti8Ni3Pd", "space_group": "P4/mmm", "property": "relaxed structure and formation energy", "method": {"name": "r²SCAN", "program": "dft", "known_error": "On alloys and other crystals with few anions or none in our tests, it missed measured formation enthalpies by 0.05 eV per atom and volumes by 1.5% on average. Its competing phases and elements may have used any of our builds. Put on one zero, their energies agreed within 0.13 meV per atom in nine of ten, but about one magnetic run in fifty ended in another state."}, "notes": ["A learned potential took the relaxation's first steps, and DFT finished it. No distortion of lower symmetry was looked for, except any that an order of spins or orbitals brings, so the crystal may be unstable against one.", "The hull is built from a list of measured and predicted phases of these elements, in the same method. Most of those were relaxed by a learned potential and then loosely by DFT, which in a few left the potential's cell as it was.", "In our tests the cohesive energies of 22 transition metals missed by 0.4 eV per atom on average, and a compound carries its elements' errors in proportion.", "The states at the Fermi level are averaged over about 0.1 eV.", "A label such as Ti1 counts that element's sites, in the structure's order.", "The formation energy is relative to ω-Ti (lower in r²SCAN than its usual form), ferromagnetic fcc Ni and fcc Pd (ferromagnetic in r²SCAN, unlike the real metal; the moments lower that metal by about 10 meV per Pd atom).", "Our list of phases has no other structure of this formula, so none was compared."], "structure": {"cell": {"a": 3.008, "c": 19.658}, "sites": [["Ti", "2g", 0, 0, 0.1678], ["Ti", "2g", 0, 0, 0.3215], ["Ti", "2h", 0.5, 0.5, 0.077], ["Ti", "2h", 0.5, 0.5, 0.4125], ["Ni", "1a", 0, 0, 0], ["Ni", "2h", 0.5, 0.5, 0.245], ["Pd", "1b", 0, 0, 0.5]], "relaxed_in": "r²SCAN", "before_relaxation": {"source": "a guess, made by putting other elements into another crystal's structure, and relaxing or resizing it with learned potentials", "space_group": "P4/mmm", "cell": {"a": 2.996, "c": 19.836}, "sites": [["Ti", "2g", 0, 0, 0.1678], ["Ti", "2g", 0, 0, 0.3215], ["Ti", "2h", 0.5, 0.5, 0.0768], ["Ti", "2h", 0.5, 0.5, 0.4124], ["Ni", "1a", 0, 0, 0], ["Ni", "2h", 0.5, 0.5, 0.2445], ["Pd", "1b", 0, 0, 0.5]]}}, "values": {"formation_energy_eV_per_atom": -0.321, "energy_above_hull_meV_per_atom": 2, "cohesive_energy_eV_per_atom": 4.95, "band_gap_eV": 0.0, "states_at_fermi_level_per_eV_per_atom": 0.66, "unenhanced_sommerfeld_coefficient_mJ_per_K2_per_mol_of_atoms": 1.56, "density_g_per_cm3": 6.21, "volume_Å3_per_atom": 14.82, "magnetic_order": "none", "dimensions_of_bonding": 3, "is_polar": false, "nearest_neighbours_Å": {"Ti–Ni": 2.6, "Ti–Pd": 2.74}, "neighbours": {"Ti1, Ti2 and Ti3": "4 Ni at 2.60 to 2.61 Å and 9 Ti at 2.78 to 3.03 Å", "Ti4": "4 Pd at 2.74 Å, 9 Ti (4 at 2.78, 4 at 3.01 and 1 at 3.44 Å) and 1 Ni at 3.29 Å", "Ni1 and Ni2": "8 Ti at 2.60 to 2.61 Å and 4 Ni at 3.01 Å", "Pd": "8 Ti at 2.74 Å and 4 Pd at 3.01 Å [cuboctahedron]"}, "lowest_mixture_of_other_formulas": [{"formula": "Ti2Ni", "space_group": "Fd-3m", "share_of_atoms": 0.75, "formation_energy_eV_per_atom": -0.28, "structure_is_from": "the Materials Project"}, {"formula": "Ti2Pd", "space_group": "I4/mmm", "share_of_atoms": 0.25, "formation_energy_eV_per_atom": -0.453, "structure_is_from": "the Materials Project"}], "energy_above_that_mixture_meV_per_atom": 2}, "notes_on_the_results": {"notes": ["The relaxed crystal is itself among the listed phases, one built by analogy with a form of Ti₈NiCu₃.", "No lower state came from starting with parallel or opposed spins."]}, "run_times": {"relaxation_and_ground_state": ["The learned potential PET-OMat, first guess at the structure, which DFT may not use (12 atoms): 9 s on 4 vCPUs (AMD EPYC).", "r²SCAN single point, 9 runs (12 atoms): from 11 s (64 k-points, spin-polarised) to 32 s (512 k-points) on 4 vCPUs, summing to 3.0 min.", "r²SCAN single point, 3 runs (24 atoms, spin-polarised, light settings): from 19 s (128 k-points) to 37 s (98 k-points) on 16 vCPUs (AMD EPYC), summing to 84 s.", "r²SCAN relaxation (12 atoms, 242 k-points, 6 steps): 11 s on 16 vCPUs (AMD EPYC).", "r²SCAN single point with band energies (12 atoms, 242 k-points, bands at 147 k-points): 12 s on 16 vCPUs (AMD EPYC).", "Together these used 41 vCPU-minutes."]}}